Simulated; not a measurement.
{"formula": "Nb3CrB7", "space_group": "Cmcm", "property": "orbital make-up of the electronic states", "method": {"name": "r²SCAN, with Löwdin's projections of the states", "program": "our DFT code", "known_error": "In our tests on 61 crystals, our DFT code and VASP agreed within 0.05 eV on a centre and 1 point on a share nine times in ten, but another choice of orbitals often changes a share by 10 to 60% of itself, and typically moves a centre by 0.1 eV, or by 0.3 for an early metal's d and 0.7 for a metal's p."}, "notes": ["Our DFT code projects the states on free atoms' orbitals, made orthogonal by Löwdin's method, and our own script averages over energy, so counts and shares are approximate.", "A shell's centre is the mean energy of the middle 80% of its filled states, over all its element's atoms, and its marks are the means around their 10% and 90% points. Its count includes its share of the bonds, so a formally empty shell has one too.", "Energies are from the Fermi level, and states are counted down to −17 eV. A shell may have gaps between its marks, so its centre is a mean and needn't be a level. Weight in a distant band can pull a mark far out, and the centre too.", "Densities of states are of both spins, and are converged to about 5%, except beside narrow peaks and in dips. Those at the Fermi level are averaged over about 0.1 eV, so beside a steep edge they take in its tail.", "The rest of the states lies in shells that aren't named, such as most elements' outer s, or in no orbital, as between the atoms. Most metals' empty p shells aren't projected on, so their neighbours' counts and shares take in part of that weight.", "The remaining notes are on the crystal's structure and ground state.", "r²SCAN puts the magnetic metals Cr, Fe and Co too low in energy beside many of their compounds, so one that has been made can seem unstable, most of all where that element is among its competing phases.", "r²SCAN can give a metal moments that are too large, or that the real one lacks, and can choose the wrong order."], "values": {"filled_shells": {"Nb 4d": {"electrons_per_atom": 4.1, "centre_eV": -4.07, "lower_mark_eV": -9.1, "upper_mark_eV": -0.9}, "Cr 3d": {"electrons_per_atom": 5.2, "centre_eV": -3.04, "lower_mark_eV": -7.6, "upper_mark_eV": -0.6}, "B 2p": {"electrons_per_atom": 2.5, "centre_eV": -5.84, "lower_mark_eV": -10.6, "upper_mark_eV": -3.0}}, "states_at_the_fermi_level_per_eV_per_atom": 0.27, "mean_states_per_eV_per_atom_in_ranges_from_the_fermi_level": {"−1.5 to 0 eV": 0.25, "−0.3 to 0 eV": 0.28, "0 to 0.3 eV": 0.26, "0 to 1.5 eV": 0.39}, "shares_at_the_fermi_level_percent": {"Nb 4d": 52, "Cr 3d": 30, "B 2p": 16, "the rest": 2}, "states_at_the_fermi_level_per_eV_per_atom_of_its_element": {"Nb 4d": 0.51, "Cr 3d": 0.89, "B 2p": 0.068}}, "structure": {"cell": {"a": 3.175, "b": 14.369, "c": 8.883}, "sites": [["Nb", "4c", 0, 0.2481, 0.25], ["Nb", "8f", 0, 0.1071, 0.5528], ["Cr", "4c", 0, 0.0474, 0.25], ["B", "4c", 0, 0.4345, 0.25], ["B", "8f", 0, 0.2724, 0.5331], ["B", "8f", 0, 0.3668, 0.6512], ["B", "8f", 0, 0.4852, 0.593]], "relaxed_in": "r²SCAN", "starting_structure": "a calculated one from the Alexandria database"}, "ground_state": {"method": "r²SCAN", "program": "our DFT code", "energy_above_hull_meV_per_atom": 1, "magnetic_order": "ferromagnetic"}, "notes_on_the_results": {"notes": ["Within 1.5 eV of the Fermi level the density of states, per eV and atom and averaged over about 0.1 eV, is highest (0.50) at the upper end of that range. Within 1.5 eV of the Fermi level it is lowest (0.19) at −1.40 eV."]}, "run_times": {"this_property": ["Our DFT code, r²SCAN single point with density of states (22 atoms, 484 k-points, 3,528-point k-mesh for the density of states, spin-polarised): 3.2 min on 16 vCPUs (AMD EPYC)."]}}